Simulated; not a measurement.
{"formula": "VPt9Sn2", "space_group": "P4/mmm", "property": "plasma frequency and Fermi velocity", "method": {"name": "r²SCAN", "program": "The DFT code and BoltzTraP2 26.3.1", "known_error": "In our tests on 28 metals, its plasma frequencies missed the measured ones by 13% in the median and were mostly too high, most of all in the magnets Fe and FeSn, at 1.7 and 2.6 times the measured."}, "notes": ["BoltzTraP2 interpolated the bands from 126 irreducible k-points. The sums over the Fermi surface are at 300 K, without spin–orbit coupling. The plasma frequency is Drude's, unscreened. All electrons are taken to have one mean free path λ, which isn't calculated. Correlations that make electrons heavier are left out.", "These are the figures of the magnetic order that is given, and can change much with that order.", "The remaining notes are on the crystal's structure and ground state.", "r²SCAN can give a metal moments that are too large, or that the real one lacks, and can choose the wrong order."], "caution": "The crystal's structure or ground state is in some doubt; see the notes after the results.", "values": {"plasma_frequency_eV": 2.51, "rms_fermi_velocity_1e5_m_per_s": 2.99, "resistivity_times_mean_free_path_1e-16_ohm_m2": 25.5, "lowest_plasma_frequency_eV": 1.98, "highest_plasma_frequency_eV": 2.74, "resistivity_times_mean_free_path_along_best_axis_1e-16_ohm_m2": 22.0, "resistivity_times_mean_free_path_along_worst_axis_1e-16_ohm_m2": 37.3, "spin_polarisation_of_current_percent": 23}, "structure": {"cell": {"a": 3.977, "c": 11.999}, "sites": [["V", "1a", 0, 0, 0], ["Pt", "1c", 0.5, 0.5, 0], ["Pt", "2e", 0, 0.5, 0.5], ["Pt", "2h", 0.5, 0.5, 0.3296], ["Pt", "4i", 0, 0.5, 0.157], ["Sn", "2g", 0, 0, 0.3294]], "relaxed_in": "r²SCAN", "starting_structure": "a calculated one, made by putting other elements into a structure from the Materials Project or the Crystallography Open Database and relaxing it with the learned potential PET-OMat"}, "ground_state": {"method": "r²SCAN", "program": "dft", "energy_above_hull_meV_per_atom": 4, "magnetic_order": "ferromagnetic", "kind_of_order_is_decided_in_this_method": false}, "notes_on_the_results": {"notes": ["The plasma frequency is 2.74 eV in the ab plane and 1.98 along c, with a root mean square of 2.51.", "The resistivity times λ is 22.0 × 10⁻¹⁶ Ω m² in the ab plane and 37.3 along c, with a harmonic mean of 25.5.", "The mean plasma frequency is 1.97 eV for the majority spin and 1.56 eV for the minority spin, which add in squares. In these sums the two spins have 0.26 and 0.17 states per eV and atom, with root-mean-square velocities of 3.02 and 2.94 × 10⁵ m/s. With one relaxation time, the current's spin polarisation is 23%, in favour of the majority spin.", "The remaining notes are on the crystal's structure and ground state.", "The magnetic order is undecided, since the lowest states are too close to rank with confidence."]}, "run_times": {"this_property": ["r²SCAN single point with band energies, 3 runs (12 atoms, 648 k-points, spin-polarised): from 25 s (bands at 126 k-points) to 62 s (bands at 320 k-points) on 16 vCPUs (AMD EPYC), summing to 2.0 min.", "BoltzTraP2, band interpolation and Boltzmann transport, 2 runs (12 atoms, 24 bands): 4 s (56 irreducible k-points) and 4 s (126 irreducible k-points) on 4 vCPUs (AMD EPYC).", "Together these used 33 vCPU-minutes."]}}